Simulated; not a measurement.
{"fragment": "CH2C(CH2)O", "formula": "C3H4O", "face": "Cu(111)", "about": "Part of a network of reactions for the thermal atomic layer deposition of Cu on itself. The slab was cut from the crystal at rev-vdW-DF2's lattice (a = 3.608 Å), and is 6.2 Å thick, with its lowest 50% of atoms held. In rev-vdW-DF2's tests of this slab with Cl, CO and an adatom, a finer k-mesh than the energies' moved an energy of adsorption by up to 0.02 eV (1.4%), a wider cell (where the site was the same) by 0.03 eV (2.2%), and more held layers by 0.04 eV (3.0%), where the percentages are of those energies' mean size.", "method": "Plane-wave PAW DFT. rev-vdW-DF2 made the structures and vibrations, from starts that learned potentials proposed, and r²SCAN+rVV10, optB88-vdW and RPBE are single points on those structures. optB88-vdW is close kin to rev-vdW-DF2, so their agreement shows little, and RPBE has no dispersion, so it binds large fragments too weakly. A star marks what is adsorbed. Each fragment is alone in its cell on a clean face, where a film that grows is crowded and rough. Energies are electronic, with no zero-point energy unless they say so. The slab is Cu64, with its lowest 32 atoms held, in a cell of 0.90 nm² by 22.5 Å, with a dipole correction. Its k-mesh is 2×2 shifted for structures and 4×4 shifted for energies, which are extrapolated from a Gaussian smearing of 0.2 eV. Each energy had a search for lower electronic states. rev-vdW-DF2's also tested for a magnet, and the other methods have spin only where it found one. Free molecules and solids were relaxed in rev-vdW-DF2 too, in cells and meshes of their own, and each method has one cutoff for them and the slab. Atoms count as bonded within 1.22 times the sum of their covalent radii plus 0.1 Å, and hollows of different stacking aren't told apart. Wavenumbers are with the slab held still, so by the reduced mass the stretch of a bond to one of its atoms is too low, by up to about half where that atom is much the lighter.", "search": "The learned potential PET-MAD relaxed 112 starts, which were made by docking it at random sites. It then tried 64 changes to the lowest. Another learned potential relaxed 144 more starts. DFT relaxed 5 of the proposed structures.", "known_errors": ["Against 9 binding energies of H, O and small molecules on Ru, Rh and Ir, derived from measurements, the mean absolute error was 0.33 eV (29% of the mean size) in rev-vdW-DF2, 0.49 (43%) in r²SCAN+rVV10, 0.33 (29%) in optB88-vdW and 0.29 (25%) in RPBE. In rev-vdW-DF2, all of them were too strong. RPBE's error is mostly that of NH₃ and two alkanes, which it binds too weakly or not at all. In rev-vdW-DF2, 7 differences between them of over 0.2 eV (0.61 on average) were 25% off, and 100% had the right sign. So rev-vdW-DF2 missed our pass mark (0.2 eV and 25%, with differences under 50% off and 85% right in sign). Trends between faces are barely tested. No measured case had a halogen, a precursor or a large ligand, or was on Mo or a compound.", "A random 75 early fragments were searched again, about three times as hard and from another seed. In rev-vdW-DF2 that found a state over 0.1 eV lower (3% of a mean formation energy) in 6 of them, by at most 0.8 eV. The larger ones among them had had about 50 to 65 starts on PET-MAD, where later ones have 112."], "first_starts_that_became_something_else_on_PET-MAD": {"cyclo[C(O)CH2CH2]*": 1}, "formation_energy_eV": {"reaction": "3 CH4(g) + H2O(g) → CH2C(CH2)O* + 5 H2(g)", "rev-vdW-DF2": 3.61, "r²SCAN+rVV10": 3.62, "optB88-vdW": 3.54, "RPBE": 5.1, "range": "1.56 eV, 39% of their mean size (0.08 eV without RPBE)", "signs": "agree"}, "in_rev-vdW-DF2": {"bonded": "C to 1 Cu (×3); O to 2 Cu", "bonds_to_the_slab_Å": {"C1–Cu(s)": [2.14], "C4–Cu(s)": [2.19], "C5–Cu(s)": [2.08], "O8–Cu(s)": [2.05, 2.18]}, "own_bonds_Å": {"C1–H2": 1.09, "C1–H3": 1.09, "C1–C4": 1.43, "C4–C5": 1.46, "C5–H6": 1.1, "C5–H7": 1.1, "C4–O8": 1.33}, "bader_charge_e": -0.74, "bader_charges_e": {"C1": -0.18, "H2": 0.04, "H3": 0.04, "C4": 0.58, "C5": -0.18, "H6": 0.03, "H7": 0.04, "O8": -1.1}, "work_function_eV": {"clean": 5.02, "with_it": 4.64}, "d_band_centre_of_the_bonded_atoms_when_clean_eV": -2.44, "largest_move_of_a_slab_atom_Å": 0.17, "wavenumbers_cm-1": "77 110 132 261 279 324 421 517 633 648 725 815 878 888 965 1010 1256 1281 1408 1416 2987 3011 3066 3103", "poses_and_their_eV_above_it_on_the_structures_mesh": [["C to 1 Cu (×3); O to 2 Cu", 0.0], ["C to 1 Cu (×3); O to 2 Cu", 0.02], ["C to 1 Cu (×2); O to 1 Cu", 0.05]], "structure_Å": "C1 0.00 0.00 2.08; H2 0.94 0.32 2.53; H3 -0.87 0.63 2.30; C4 -0.26 -1.40 1.98; C5 0.80 -2.40 2.09; H6 1.70 -2.05 2.60; H7 0.44 -3.37 2.46; O8 -1.49 -1.80 1.68; Cu(s) 0.22 -0.53 0.02; Cu(s) 1.39 -2.87 0.14; Cu(s) -2.46 -0.69 0.07; Cu(s) -1.25 -2.98 0.01"}, "run_times": ["a search for a fragment's poses with the learned potential PET-MAD (72 atoms): 416 s on 16 vCPUs (AMD EPYC).", "relaxations with a learned potential, and not DFT (72 atoms): 18 s on one shared H100.", "rev-vdW-DF2 relaxation of a slab, 6 runs (64 to 72 atoms): 33 to 981 s each on 16 vCPUs (AMD EPYC, Intel Xeon).", "rev-vdW-DF2 single point on a slab, with a search for lower electronic states, 4 runs (64 to 72 atoms): 61 to 514 s each on 16 vCPUs (AMD EPYC, Intel Xeon).", "r²SCAN+rVV10 single point on a slab, with a search for lower electronic states, 2 runs (64 to 72 atoms): 156 to 194 s each on 16 vCPUs (AMD EPYC).", "optB88-vdW single point on a slab, with a search for lower electronic states, 2 runs (64 to 72 atoms): 51 to 113 s each on 16 vCPUs (AMD EPYC, Intel Xeon).", "RPBE single point on a slab, with a search for lower electronic states, 2 runs (64 to 72 atoms): 42 to 62 s each on 16 vCPUs (AMD EPYC).", "rev-vdW-DF2 force constants of an adsorbate by finite differences in the DFT code, 2 runs (72 atoms): 249 to 313 s each on 16 vCPUs (AMD EPYC)."]}